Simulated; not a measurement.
{"property": "adsorption energy", "adsorbate": "CH3", "adsorbate_name": "methyl radical", "adsorbate_formula": "CH3", "surface": "bare Ru(0001)", "series": ["Adsorption of CHx on bare Ru(0001), changing the number of H", "Adsorption of the radicals CH3, NH2, OH and F on bare Ru(0001), changing the element", "Adsorption of CH3 on the close-packed faces of bare metals, changing the metal", "Adsorption of CH3 on the metals, nitrides and oxides that meet in selective deposition, changing the surface", "Adsorption of CH3 on Ru(0001), changing how the surface is ended"], "definition": "The energy of the slab with one adsorbate, less those of the relaxed clean slab and the free adsorbate, so that a negative one means binding. It has no zero-point, thermal or spin–orbit term.", "method": "Plane-wave PAW DFT, with a dipole correction and Gaussian smearing of 0.2 eV, extrapolated to none. r²SCAN+rVV10 relaxed the slabs at a cutoff of 570 eV with a shifted 2×2 mesh, and their energies are single points with a shifted 3×3 mesh. rev-vdW-DF2, vdW-DF2 and RPBE each relaxed the lowest structure and its references again, with no search of its own (so a looser form may be lower in it) and with the slab scaled to its own lattice, at 510 eV (570 for vdW-DF2). The free adsorbate is in a box, at Γ with 0.01 eV of smearing. The DFT code's cutoffs are the middle of a smooth edge, and its single points have its search for lower electronic states. The slab's runs have no spin, and that with the adsorbate was tested for a magnetic state.", "slab": "The slab was cut from the bulk crystal, with 4 atomic layers. The lowest 2 are held at the bulk's places. Its cell has 64 Ru, and one adsorbate on one side, which is 0.99 per nm².", "search": "The learned potential PET-MAD with D3 and another learned potential proposed poses from 208 starts and 48 further moves. DFT took a few steps in 8 trials, and went on to relax 3. The search was for the whole molecule, and didn't look for its reactions, whose products may lie much lower. Starts were put in contact, so a barrier may lie between the gas and a structure here.", "known_errors": "Against 21 measured energies of atoms, CH₃, CO and NO on late transition metals, most at a higher coverage than ours, r²SCAN+rVV10 failed our check. It missed them by 0.55 eV on average (23% of their mean), always binding too strongly, and changes between like cases by 0.14 eV (38%). The other methods' errors in the energies were 20% in rev-vdW-DF2, 8% in vdW-DF2 and 8% in RPBE. For CO and NO alone r²SCAN+rVV10's error was 51%, and it put CO on another site on 4 of 5 metals where it is measured on top. Against the RPA on its own structures, on Cu, Ru, Mo and TiN, r²SCAN+rVV10 bound molecules more strongly by 0.42 eV on average (44%, in 38 cases), and atoms and radicals by 0.45 eV (12%, in 17). rev-vdW-DF2 did so by 21% and 13%. In 70 random cases, two searches that were at least as thorough as this one differed by over 0.05 eV in five (by up to 1.2 eV, or about 50%), and in a sixth only one of them found a minimum with the molecule whole. So a lower structure is missed in a few per cent or more. In 25 cases, 1.3 to 2 times the area moved the energy by 0.02 eV on average (1%), and 0.19 at most. On ten metallic faces two more held layers moved CO's and O's energies by 0.06 eV on average (2%), and by 0.13 at most.", "adsorption_energy_eV": {"r²SCAN+rVV10": -2.44, "rev-vdW-DF2": -2.48, "vdW-DF2": -1.64, "RPBE": -1.82}, "agreement": "The 4 functionals agree on the sign. They span 0.84 eV, or 34% of r²SCAN+rVV10's value.", "in_r²SCAN+rVV10": {"geometry": {"about": "A bond here is a distance within 0.4 Å of the sum of two covalent radii, or 0.3 Å with H.", "binding": "Its C is bonded to 3 Ru of the surface, in a hollow with no atom of the next layer beneath it.", "bonds_to_the_surface": {"adsorbate C (which had bonds to 3 H) to surface Ru": {"ang": [2.28, 2.29, 2.29], "bond_index_ICOBI": [0.3, 0.29, 0.29]}}, "height_of_its_lowest_C_over_the_outermost_Ru_ang": 1.71, "its_most_changed_bonds_free_and_adsorbed_ang": {"C–H": [[1.078, 1.115], [1.078, 1.115], [1.078, 1.115]]}, "angles_free_and_adsorbed_deg": {"at its bonded C": [[120.0, 120.0, 120.0], [105.9, 105.9, 106.0]]}, "largest_move_in_the_slab_but_for_H_ang": {"Ru": 0.04}, "shortest_distance_to_its_periodic_images_ang": 9.01}, "parts_of_the_energy_eV": {"straining_the_slab": 0.05, "straining_the_adsorbate": 0.51, "joining_the_two_in_those_shapes": -3.0}, "rVV10's_term_within_the_whole_eV": -0.22, "bader_charges_e": {"net_on_the_adsorbate's_atoms": -0.32, "at_its_closest_bonds_before_and_after": {"adsorbate C (which had bonds to 3 H)": [-0.1, -0.43], "surface Ru": [-0.06, 0.07]}}, "dipole_of_the_free_adsorbate_debye": 0.0, "work_function_clean_and_covered_eV": [5.15, 4.77], "d_band_centre_of_the_clean_site_from_the_fermi_level_eV": {"Ru": -1.59}, "moments_muB": {"free_adsorbate": 1.0, "clean_slab": 0.0, "slab_with_the_adsorbate": 0.0, "of_which_on_the_adsorbate_by_hirshfeld": 0.0}, "vibrations": {"about": "Harmonic and unscaled. The slab is fixed. Modes against the surface are rough, and those under 100 cm⁻¹ aren't listed.", "free_per_cm": [3295, 3294, 3111, 1401, 1401, 552], "adsorbed_per_cm": [2836, 2834, 2773, 1321, 1320, 1193, 485, 451, 442, 384, 233, 232], "change_of_zero_point_energy_on_adsorption_eV": 0.09}, "other_relaxed_structures": [{"binding": "Its C is bonded to 3 Ru of the surface, in a hollow with an atom of the next layer beneath it.", "closest_bonds": ["adsorbate C (which had bonds to 3 H) to surface Ru, 2.27 Å", "adsorbate C (which had bonds to 3 H) to surface Ru, 2.28 Å"], "energy_from_the_same_zero_eV": -2.38}], "structure": {"about": "In Å, from the slab's nearest atom, with z along the outward normal.", "cell_ang": [[10.788, 0.0, 0.0], [-5.394, 9.343, 0.0], [0.0, 0.0, 23.0]], "adsorbate": ["C -1.33 -0.76 1.69", "H -0.44 -0.25 2.12", "H -1.33 -1.79 2.12", "H -2.22 -0.25 2.13"], "nearest_atoms_of_the_slab": ["Ru 0.00 0.00 0.00", "Ru -1.33 -2.30 0.00", "Ru -2.66 0.00 0.00", "Ru -1.33 2.39 -0.03", "Ru -4.06 -2.35 -0.03", "Ru 1.40 -2.34 -0.03", "Ru -4.03 2.36 -0.03", "Ru 1.37 2.36 -0.03", "Ru -5.38 0.01 -0.03", "Ru -2.68 -4.67 -0.03", "Ru 2.73 0.01 -0.03", "Ru 0.02 -4.67 -0.03"]}}, "as_the_other_functionals_relaxed_it": {"rev-vdW-DF2": {"lattice_longer_by_percent": 0.5, "bond_from_its_C_to_Ru_ang": 2.28}, "vdW-DF2": {"lattice_longer_by_percent": 3.6, "bond_from_its_C_to_Ru_ang": 2.42}, "RPBE": {"lattice_longer_by_percent": 1.4, "bond_from_its_C_to_Ru_ang": 2.32}}, "orbital_levels_from_the_vacuum_eV": {"about": "An empty level within 1.2 eV of the vacuum is left out.", "r²SCAN+rVV10": {"free_adsorbate": {"highest_filled": -5.86, "lowest_empty": -2.01}}}, "runs_below": "They are those on the slab with its adsorbate, and any that ran out of memory. The references' had like inputs, and are left out with their warnings. The first steps were stopped after six on purpose, which the DFT code can call a failure.", "run_times": ["relaxations with a learned potential, and not DFT (68 atoms): 8 s on one shared H100.", "search for poses with the learned potential PET-MAD-S 1.6.0 and D3 (68 atoms): 546 s on 16 vCPUs (AMD EPYC).", "r²SCAN+rVV10 first steps from several poses in the DFT code, 2 runs (68 atoms): 670 to 693 s each on 8 vCPUs (AMD EPYC).", "r²SCAN+rVV10 relaxation, 2 runs (68 atoms): 147 to 264 s each on 8 vCPUs (AMD EPYC, Intel Xeon).", "r²SCAN+rVV10 forces at displaced structures, for vibrations, in the DFT code (68 atoms): 1,931 s on 8 vCPUs (AMD EPYC).", "r²SCAN+rVV10 single point (68 atoms): 1,149 s on 16 vCPUs (Intel Xeon).", "r²SCAN+rVV10 single point (68 atoms): 445 s on 8 vCPUs (AMD EPYC).", "rev-vdW-DF2 relaxation (68 atoms): 200 s on 8 vCPUs (AMD EPYC).", "rev-vdW-DF2 single point (68 atoms): 143 s on 8 vCPUs (AMD EPYC).", "vdW-DF2 relaxation (68 atoms): 185 s on 8 vCPUs (AMD EPYC).", "vdW-DF2 single point (68 atoms): 146 s on 8 vCPUs (AMD EPYC).", "RPBE relaxation (68 atoms): 90 s on 8 vCPUs (AMD EPYC).", "RPBE single point (68 atoms): 108 s on 8 vCPUs (AMD EPYC)."]}